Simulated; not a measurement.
{"formula": "AgScSe2", "space_group": "P-3m1", "property": "surface energy and band edges", "of": {"face": "(1 0 -1 0)", "termination": "Se, with AgSc at 1.12 Å beneath it as cut"}, "method": {"name": "r²SCAN on a slab, with HSE06 for the band edges that are marked so", "program": "dft", "known_error": "In our tests on ten faces, ionisation energies were on average 0.4 eV off in HSE06 and 0.8 in r²SCAN, and up to 1.1 and 1.7 too low (MgO), and seven faces' affinities 0.3 and 0.4 eV off on average, and up to 0.9 and 1.2; the surface energy is untested."}, "notes": ["The cut breaks 7.7 Ag–Se (2.87 Å) and 7.7 Sc–Se (2.72 Å) bonds per nm², for the two new faces together.", "The slab is bare and stoichiometric. A learned potential (PET-OMat) chose its cut and starting positions, from which r²SCAN relaxed it, with its middle held. A reconstruction may have been missed.", "The remaining notes are on the crystal's structure and ground state.", "r²SCAN puts Cu's and Ag's filled d levels too high, so such a compound's gap is typically 0.6 to 1.1 eV too narrow, and can close."], "structure": {"cell": {"a": 3.896, "c": 6.627}, "sites": [["Ag", "1a", 0, 0, 0], ["Sc", "1b", 0, 0, 0.5], ["Se", "2d", "1/3", "2/3", 0.2683]], "relaxed_in": "r²SCAN", "starting_structure": "a calculated one from the Materials Project", "slab": {"atoms": 28, "thickness_A": 23.6, "surface_cell": {"a": 3.9, "b": 6.63, "gamma": 90.0}}}, "values": {"surface_energy_J_per_m2": 0.59, "ionisation_energy_eV": 5.59, "electron_affinity_eV": 4.62, "ionisation_energy_hse06_eV": 5.87, "electron_affinity_hse06_eV": 4.35, "gap_at_face_eV": 0.98, "tensile_surface_stress_averaged_over_directions_N_per_m": 0.6, "outer_atoms_move_out_from_slab_middle_A": {"Se": -0.05}}, "ground_state": {"method": "r²SCAN", "program": "dft", "energy_above_hull_meV_per_atom": 0, "magnetic_order": "none"}, "run_times": {"this_property": ["The learned potential PET-OMat, first guess at the structure, which DFT may not use (4 atoms): 10 s on 4 vCPUs (AMD EPYC).", "The learned potential PET-OMat, screening and relaxations of candidate slabs, 3 runs (at most 128 atoms): from 20 s (1 face) to 2.5 min (12 faces) on 16 vCPUs, summing to 4.0 min.", "r²SCAN relaxation in a fixed cell, 6 runs (cell with vacuum): from 12 s (20 atoms, 15 k-points, 4 steps) to 73 s (80 atoms, 5 k-points, 4 steps) on 16 vCPUs (AMD EPYC), summing to 3.5 min.", "r²SCAN single point, 7 runs (cell with vacuum): from 16 s (40 atoms, 4 k-points) to 2.0 min (80 atoms, 12 k-points) on 16 vCPUs (AMD EPYC), summing to 4.3 min.", "r²SCAN single point, 5 runs: from 9 s (8 atoms, 72 k-points) to 33 s (20 atoms, 24 k-points, cell with vacuum) on 4 vCPUs (AMD EPYC), summing to 85 s.", "r²SCAN single point with band energies, 3 runs (cell with vacuum): from 28 s (28 atoms, 24 k-points, bands at 26 k-points) to 3.9 min (80 atoms, 12 k-points, bands at 15 k-points) on 16 vCPUs (AMD EPYC), summing to 5.7 min.", "r²SCAN single point with band energies, 2 runs (4 atoms, bands at 1 k-point): 5 s (108 k-points) and 6 s (196 k-points) on 4 vCPUs (AMD EPYC).", "HSE06 single point with band energies (4 atoms, 196 k-points, bands at 3 k-points): 16 s on 16 vCPUs (AMD EPYC).", "HSE06 single point (56 atoms, 4 k-points, cell with vacuum): 27 min on 32 vCPUs (AMD EPYC).", "HSE06 single point, 2 runs (cell with vacuum): 3.0 min (20 atoms, 8 k-points) and 1.8 h (40 atoms, 4 k-points) on 16 vCPUs (AMD EPYC).", "Together these used 48 vCPU-hours.", "These runs were for 3 cuts of its faces together."]}}